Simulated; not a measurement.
{"formula": "BiTaO4", "space_group": "Pnna", "property": "refractive index and optical absorption", "method": {"name": "r²SCAN by independent particles, moved to HSE06's gap, without excitons, local fields, phonons or spin–orbit coupling", "program": "dft", "known_error": "In our tests on 54 crystals with direct gaps over 1.2 eV, it missed the refractive index measured below the gap by 3% on average, while Abbe numbers were about a quarter too high, and absorption near the edge was often only half the measured."}, "notes": ["If p, d or f levels of Bi form a band edge, spin–orbit coupling mixes them, which can brighten a weak or forbidden transition, though not one that parity forbids, and can shrink the spread between polarisations.", "The onsets share the error of HSE06's gap. In our tests on 35 oxides of early transition metals to which it gave over 4 eV, HSE06's gap was always wider than the measured one, mostly an edge of absorption, by 1.0 eV on average.", "The remaining notes are on the crystal's structure and ground state.", "With spin–orbit coupling a gap in r²SCAN is usually too narrow, so it needn't be nearer the real one than the gap without."], "caution": "Some of these results are doubtful; see the notes after them.", "values": {"refractive_index_at_long_wavelengths": 2.23, "electronic_permittivity": 4.96, "refractive_index_at_589_nm": 2.29, "refractive_index_at_589_nm_by_polarisation": {"along a": 2.3, "along b": 2.31, "along c": 2.27}, "birefringence_at_long_wavelengths": 0.032, "birefringence_at_589_nm": 0.037, "abbe_number": 26, "onset_of_direct_absorption_at_1_per_μm_eV": 4.77, "onset_above_band_gap_eV": 0.31, "onset_of_direct_absorption_at_10_per_μm_eV": 5.17, "direct_absorption_at_589_nm_per_μm": 0, "efficiency_of_an_ideal_solar_cell_0.5_μm_thick_by_direct_absorption_percent": 0.0}, "structure": {"cell": {"a": 5.66, "b": 11.8, "c": 4.984}, "sites": [["Bi", "4c", 0.25, 0, 0.2209], ["Ta", "4d", 0.6363, 0.25, 0.25], ["O", "8e", 0.0848, 0.0977, 0.9123], ["O", "8e", 0.1435, 0.6959, 0.0059]], "relaxed_in": "r²SCAN", "starting_structure": "a measured one from the Crystallography Open Database"}, "ground_state": {"method": "r²SCAN", "program": "dft", "energy_above_hull_meV_per_atom": 0, "magnetic_order": "none"}, "notes_on_the_results": {"notes": ["Every transition is moved up by 0.92 eV, which makes the least direct gap 4.49 eV, as in HSE06. The band gap in HSE06 is 4.47 eV, and without phonons nothing is absorbed between the two.", "The transition across r²SCAN's least direct gap, at Γ, is forbidden or nearly so: its Kane energy 2|p|²/m is under 0.01 eV. The first transition at that point whose mean Kane energy is 1 eV or more lies 0.90 eV higher.", "Some polarisation reaches 1 per μm at 4.69 eV, and at 4.79 eV all of them do, a spread of 0.11 eV. By axis, it is first reached at 4.76 eV along a, 4.79 eV along b and 4.69 eV along c.", "Up to 11 eV, the mean ε₂, smoothed, has a peak of 11 at 6.3 eV.", "Spin–orbit coupling, which is left out, narrows the least direct gap by 0.30 eV, and may move the onsets by as much.", "The remaining notes are on the crystal's structure and ground state.", "Without spin–orbit coupling, a wide gap in r²SCAN of an oxide of Bi is typically within about 10% of the measured edge of absorption."]}, "run_times": {"this_property": ["HSE06 single point with band energies (24 atoms, 18 k-points, bands at 3 k-points): 52 s on 16 vCPUs (AMD EPYC).", "r²SCAN single point with independent-particle optics, 2 runs (24 atoms, 48 k-points): 21 s (1 k-point for the optics, 62 empty bands) and 9.5 min (92 empty bands) on 4 vCPUs (AMD EPYC).", "Together these used 53 vCPU-minutes."]}}